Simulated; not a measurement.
{"material": "amorphous InGaZnO₄", "defect": "P in place of O", "method": "These results are calculated by density functional theory, in the hybrid HSE06 unless a key names another functional. The film is modelled by 6 periodic cells, with no surface, which were chosen from 8 for a low energy and a wide gap. First the learned potential PET-MAD-S 1.6 quenched them from the melt at about 60 K/ps, with springs to keep hot anions from pairing. r²SCAN then aged each by keeping whichever of over 100 local disturbances lowered it, and r²SCAN+rVV10 relaxed it to zero stress. Plain r²SCAN then relaxed its atoms once more. Each site is a random O atom of a cell. The film only relaxes about the defect, and isn't melted or annealed with it, so an impurity that was there during growth may be bonded otherwise. Our plane-wave PAW DFT code relaxed each charge at fixed volume and spin, first in r²SCAN (500 eV) from distorted starts and from the neighbouring charges' structures, and then in HSE06 (450 eV) from the best of those, at the k-point (¼, ¼, ¼), with Γ too for the band edges. Spin–orbit coupling and zero-point motion are left out. Charged cells have Kumagai and Oba's correction, and vertical levels that of Gake et al., both in our own code, with the film's dielectric constants from perturbation theory in r²SCAN, at Γ in one to three of its cells.", "known_error": "In our tests, mostly on vacancies, H and main-group guests in oxides and nitrides, a site's thermodynamic level in HSE06 moved by 0.05 eV in VASP at the same structures (root mean square), by 0.2 in a cell four times as large, and by 0.2 with 60% more starts, which moved a mean of six sites by 0.1. Most hardly moved, and a few by 1 eV or more. Those starts moved HSE06's vertical levels by 0.4 eV, and formation energies in both HSE06 and r²SCAN by 0.2, apart from two sites in Si₃N₄. Where we compared them, HSE06's gaps of such cells lay from about 1.5 eV under measured ones (SiO₂ and AlN) to about 1 over (Nb₂O₅), so whether a level near an edge is in a real film's gap isn't settled.", "check_against_measurements": "In HSE06, eleven vertical levels in amorphous oxides were 0.9 eV from measured absorption, photoemission and detrapping energies (root mean square), which misses our bar of 0.6, though an absorption also has the attraction that these leave out. The error in a change was 1.2 eV, against 2.1 for predicting none. HSE06's thermodynamic levels in two silicate glasses failed against redox potentials in melts: under 80% of pairs were in order, and changes were worse than predicting none. A melt compensates each charge and these cells don't, and the errors follow the defect's charge, by about 1 eV for each unit.", "definitions": "A level is the Fermi level at which two relaxed charges are equal in energy, whatever barrier lies between them. A vertical level keeps the atoms of its first charge, and has no attraction between electron and hole. Each method's edges are its own highest filled and lowest empty levels of the same cell with nothing added. They can be tail states, and they and the film's own traps can lie on the miscoordinated atoms that a fast quench leaves. U is the level at which a charge gains an electron less that at which it loses one. It is given only at sites where every carrier is on or beside the defect, so its mean needn't be the difference of the mean levels. A carrier counts as spread if under about half of it lies in a sphere of 15 atoms' volume. So small a cell can't hold a shallow, hydrogen-like state. A state with no unpaired electron is spin-restricted. Each method has its own state of each charge, which is the lowest that it found, except that one with a spread carrier has to be 0.7 eV lower to count, and one with a carrier trapped elsewhere 0.5 eV. Charges that weren't tried can be lower, as the film itself can trap further carriers. A bond is any contact within 0.45 Å of the covalent radii's sum that no third atom bridges at over 80°. Formation energies have the Fermi level at the method's own valence edge, and exchange atoms with black P and O₂ molecules. They leave out what the glass itself gained, where undoing the defect shows a gain.", "charges_tried": ["+1", "0", "−1"], "sites": 6, "levels": [{"charges": "+1/0", "above_valence_edge_in_hse06_ev": {"mean": 3.28, "standard_deviation": 0.38, "sites": 6}, "below_conduction_edge_in_hse06_ev": {"mean": -0.59, "standard_deviation": 0.31, "sites": 6}, "above_valence_edge_by_site_in_hse06_ev": [3.91, 3.06, 3.34, 3.48, 2.84, 3.06], "above_valence_edge_in_r2scan_ev": {"mean": 2.26, "standard_deviation": 0.45, "sites": 6}, "notes_on_hse06": ["At all 6 sites it lies above the conduction edge, so charge 0 is at best metastable."]}, {"charges": "0/−1", "above_valence_edge_in_hse06_ev": {"mean": 1.91, "standard_deviation": 0.36, "sites": 6}, "below_conduction_edge_in_hse06_ev": {"mean": 0.78, "standard_deviation": 0.3, "sites": 6}, "above_valence_edge_by_site_in_hse06_ev": [1.9, 1.35, 1.83, 2.4, 1.8, 2.18], "above_valence_edge_in_r2scan_ev": {"mean": 1.12, "standard_deviation": 0.34, "sites": 6}, "notes_on_hse06": ["At 2 of the 6 sites neither charge is the lowest anywhere in the gap."]}, {"charges": "+1/−1", "above_valence_edge_in_hse06_ev": {"mean": 2.6, "standard_deviation": 0.3, "sites": 6}, "below_conduction_edge_in_hse06_ev": {"mean": 0.09, "standard_deviation": 0.21, "sites": 6}, "above_valence_edge_by_site_in_hse06_ev": [2.91, 2.2, 2.58, 2.94, 2.32, 2.62], "above_valence_edge_in_r2scan_ev": {"mean": 1.69, "standard_deviation": 0.32, "sites": 6}, "notes_on_hse06": ["At 2 of the 6 sites it lies above the conduction edge, so charge −1 is at best metastable."]}], "vertical_levels": [{"from_charge": "0", "to_charge": "+1", "above_valence_edge_in_hse06_ev": {"mean": 0.64, "standard_deviation": 0.42, "sites": 5}, "below_conduction_edge_in_hse06_ev": {"mean": 2.07, "standard_deviation": 0.35, "sites": 5}, "above_valence_edge_by_site_in_hse06_ev": [1.0, null, 0.29, 1.16, 0.25, 0.5], "notes_on_hse06": ["At 1 of the 6 sites there is no value, as a carrier lay away from the defect, the orbital nearest the gap wasn't the defect's, the changed state wasn't found on it, or a calculation failed. The mean leaves such sites out."]}, {"from_charge": "0", "to_charge": "−1", "above_valence_edge_in_hse06_ev": {"mean": 3.04, "standard_deviation": 0.55, "sites": 6}, "below_conduction_edge_in_hse06_ev": {"mean": -0.35, "standard_deviation": 0.48, "sites": 6}, "above_valence_edge_by_site_in_hse06_ev": [3.4, 2.18, 2.8, 3.73, 2.83, 3.32], "notes_on_hse06": ["At 5 of the 6 sites it lies within the conduction band."]}, {"from_charge": "−1", "to_charge": "0", "above_valence_edge_in_hse06_ev": {"mean": 0.9, "standard_deviation": 0.17, "sites": 6}, "below_conduction_edge_in_hse06_ev": {"mean": 1.79, "standard_deviation": 0.14, "sites": 6}, "above_valence_edge_by_site_in_hse06_ev": [0.85, 0.64, 0.96, 0.94, 0.86, 1.14]}], "u_by_charge_in_hse06_ev": {"0": {"mean": -1.37, "standard_deviation": 0.44, "sites": 6}}, "states_in_hse06": [{"charge": "+1", "sites_by_where_its_carriers_lie": {"on or beside the defect": 6}, "sites_where_it_is_the_lowest_of_the_charges_tried_somewhere_in_the_gap": 6, "sites_by_unpaired_electrons": {"0": 6}, "sites_with_a_new_bond_between_anions": {"O–P": 6}, "bonds_of_the_added_P": {"In": {"mean_number": 1.3, "mean_length_angstrom": 2.53}, "O": {"mean_number": 1.0, "mean_length_angstrom": 1.66}, "Ga": {"mean_number": 1.0, "mean_length_angstrom": 2.33}, "Zn": {"mean_number": 0.7, "mean_length_angstrom": 2.26}}, "formation_energy_in_r2scan_ev": {"mean": 3.05, "standard_deviation": 0.47, "sites": 6}}, {"charge": "0", "sites_by_where_its_carriers_lie": {"on or beside the defect": 6}, "sites_where_it_is_the_lowest_of_the_charges_tried_somewhere_in_the_gap": 0, "sites_by_unpaired_electrons": {"1": 6}, "sites_by_element_with_most_spin": {"P": 6}, "spin_on_the_added_P_where_the_state_has_unpaired_electrons": {"mean": 0.58, "standard_deviation": 0.12, "sites": 6}, "bonds_of_the_added_P": {"In": {"mean_number": 1.7, "mean_length_angstrom": 2.52}, "Ga": {"mean_number": 1.3, "mean_length_angstrom": 2.35}, "Zn": {"mean_number": 0.7, "mean_length_angstrom": 2.23}}, "formation_energy_in_r2scan_ev": {"mean": 5.3, "standard_deviation": 0.21, "sites": 6}}, {"charge": "−1", "sites_where_it_is_the_lowest_of_the_charges_tried_somewhere_in_the_gap": 4, "sites_by_unpaired_electrons": {"0": 6}, "bonds_of_the_added_P": {"In": {"mean_number": 1.7, "mean_length_angstrom": 2.46}, "Ga": {"mean_number": 1.5, "mean_length_angstrom": 2.27}, "Zn": {"mean_number": 1.2, "mean_length_angstrom": 2.32}}, "formation_energy_in_r2scan_ev": {"mean": 6.42, "standard_deviation": 0.28, "sites": 6}}], "film": {"cells": 6, "atoms_in_a_cell": {"Ga": 15, "In": 15, "O": 60, "Zn": 15}, "atoms_of_all_its_cells_by_number_of_bonds_in_r2scan": {"Ga": {"4": 48, "5": 37, "6": 5}, "In": {"5": 43, "6": 47}, "O": {"2": 1, "3": 147, "4": 210, "5": 2}, "Zn": {"3": 1, "4": 60, "5": 28, "6": 1}}, "density_in_r2scan_rvv10_g_per_cm3": 6.09, "static_dielectric_constant_in_r2scan": 12.78, "electronic_dielectric_constant_in_r2scan": 4.14, "gap_in_hse06_ev": 2.69, "gap_in_r2scan_ev": 1.5, "cells_found_to_trap_one_hole_stably_with_nothing_added_in_hse06": "6 of 6", "level_of_that_hole_above_valence_edge_in_hse06_ev": {"mean": 0.62, "standard_deviation": 0.11, "sites": 6}, "cells_found_to_trap_one_electron_stably_with_nothing_added_in_hse06": "0 of 6"}, "run_times": ["a batch of r²SCAN relaxations in our DFT code, 90 runs (105 atoms): 16 to 847 s each on 16 vCPUs (AMD EPYC, Intel Xeon).", "a batch of r²SCAN single points in our DFT code, 6 runs (105 atoms): 10 to 14 s each on 16 vCPUs (AMD EPYC).", "a batch of HSE06 relaxations in our DFT code, 32 runs (2 to 105 atoms): 22 to 864 s each on 16 vCPUs (AMD EPYC).", "a batch of HSE06 single points in our DFT code, 12 runs (105 atoms): 35 to 771 s each on 16 vCPUs (AMD EPYC)."]}